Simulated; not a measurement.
{"formula": "Ba2CuAl7", "space_group": "P-4m2", "property": "electric field gradients and quadrupole couplings", "method": {"name": "r²SCAN", "program": "dft", "known_error": "In our tests on 74 crystals, 83 quadrupole couplings of various elements lay typically 10% from the measured ones, and within 25% four times in five, though small ones can be far off."}, "notes": ["The gradients are for atoms at rest. Vzz is the tensor's principal value of largest size. A coupling is the size of eQVzz/h, for the isotope's tabulated quadrupole moment Q (Stone, IAEA, INDC(NDS)-0833, 2021). A site's number counts its element's sites in the structure's order."], "caution": "Some of these results are doubtful; see the notes after them.", "values": {"sites": {"Ba": {"Vzz_1e21_V_per_m2": -2.85, "asymmetry": 0.72, "isotope": "137Ba", "quadrupole_coupling_size_MHz": 16.3, "highest_NQR_line_MHz": 8.82}, "Cu": {"Vzz_1e21_V_per_m2": -1.38, "asymmetry": 0.0, "Vzz_axis": "along c", "isotope": "63Cu", "quadrupole_coupling_size_MHz": 7.35, "highest_NQR_line_MHz": 3.68}, "Al1": {"Vzz_1e21_V_per_m2": -1.74, "asymmetry": 0.0, "isotope": "27Al", "quadrupole_coupling_size_MHz": 6.18, "highest_NQR_line_MHz": 1.85}, "Al2": {"Vzz_1e21_V_per_m2": -2.06, "asymmetry": 0.0, "isotope": "27Al", "quadrupole_coupling_size_MHz": 7.32, "highest_NQR_line_MHz": 2.2}, "Al3": {"Vzz_1e21_V_per_m2": -2.06, "asymmetry": 0.0, "isotope": "27Al", "quadrupole_coupling_size_MHz": 7.32, "highest_NQR_line_MHz": 2.2}, "Al4": {"Vzz_1e21_V_per_m2": -0.35, "asymmetry": 0.17, "isotope": "27Al", "quadrupole_coupling_size_MHz": 1.22, "highest_NQR_line_MHz": 0.365}, "Al5": {"Vzz_1e21_V_per_m2": -0.77, "asymmetry": 0.13, "isotope": "27Al", "quadrupole_coupling_size_MHz": 2.74, "highest_NQR_line_MHz": 0.821}}}, "structure": {"cell": {"a": 4.51, "c": 11.29}, "sites": [["Ba", "2g", 0, 0.5, 0.2468], ["Cu", "1a", 0, 0, 0], ["Al", "1b", 0.5, 0.5, 0], ["Al", "1c", 0.5, 0.5, 0.5], ["Al", "1d", 0, 0, 0.5], ["Al", "2g", 0, 0.5, 0.6349], ["Al", "2g", 0, 0.5, 0.8797]], "relaxed_in": "r²SCAN", "starting_structure": "a calculated one from the Alexandria database"}, "ground_state": {"method": "r²SCAN", "program": "dft", "energy_above_hull_meV_per_atom": 61, "magnetic_order": "none"}, "notes_on_the_results": {"notes": ["By Löwdin's projections, Cu's d orbitals hold 9.73 electrons, and dxy + dx²−y² − (dxz + dyz)/2 − dz² is 0.00, with z along the axis of Vzz. These counts move charge from anions to cations, so they compare only between sites with like neighbours, and to about 0.03 electron. A positive imbalance makes Vzz more positive, but uneven p orbitals, which aren't counted, often outweigh it.", "At Ba, Al1, Al2, Al3, Al4 and Al5, a coarser mesh of k-points may change the gradient by up to a quarter, or by 0.04 × 10²¹ V/m² where it is small."]}, "run_times": {"this_property": ["r²SCAN single point with electric field gradients (10 atoms, 1,620 k-points): 19 s on 16 vCPUs (AMD EPYC).", "r²SCAN single point with electric field gradients (10 atoms, 784 k-points): 47 s on 4 vCPUs (Intel Xeon).", "r²SCAN single point (10 atoms, 384 k-points): 20 s on 4 vCPUs (AMD EPYC).", "Together these used 9.5 vCPU-minutes."]}}